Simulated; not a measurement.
{"formula": "Na4AgVCl8", "space_group": "Cmmm", "property": "effective masses", "method": {"name": "r²SCAN+U+rVV10 without spin–orbit coupling or phonons, as the bare bands' conductivity masses, averaged over each edge's carriers at 300 K", "program": "The DFT code and BoltzTraP2 26.3.1"}, "notes": ["A carrier's mass is the harmonic mean over directions.", "The distance to the next band is the least at one k-point, among the states within 0.1 eV of the edge.", "The moments are held in their order, which a real crystal may have lost at 300 K. Another order, even of nearly the same energy, can halve or double a heavy mass.", "Values are capped at 50 mₑ. A heavier mass is only rough, and the interpolation's noise can make it far too light.", "These masses can depend strongly on the U, and with the same U two codes differed by a quarter in one of our tests. Real carriers in such a crystal may hop as small polarons, which are left out.", "The remaining notes are on the crystal's structure and ground state.", "In our tests on five chlorides and bromides, the gap in r²SCAN with a U was up to 1.5 eV too narrow.", "r²SCAN+U+rVV10 can choose the wrong magnetic order, or give one to a crystal that really has none."], "caution": "Some of these results are doubtful; see the notes after them.", "values": {"electron_mass_mₑ": 23, "electron_masses_by_direction_mₑ": {"along a": 10, "along c": 31, "along b": "over 50"}, "electron_density_of_states_mass_mₑ": 10, "effective_density_of_conduction_states_at_300_K_per_cm3": 7.9e+20, "distance_to_the_next_conduction_band_of_its_spin_eV": 1.2, "hole_mass_mₑ": 2.5, "hole_masses_by_direction_mₑ": {"along c": 0.87, "along b": 41, "along a": "over 50"}, "hole_density_of_states_mass_mₑ": 5.7, "effective_density_of_valence_states_at_300_K_per_cm3": 3.4e+20, "distance_to_the_next_valence_band_of_its_spin_eV": 0.02}, "structure": {"cell": {"a": 7.701, "b": 10.896, "c": 7.904}, "sites": [["Na", "8m", 0.25, 0.25, 0.2458], ["Ag", "2a", 0, 0, 0], ["V", "2d", 0, 0, 0.5], ["Cl", "4i", 0, 0.2393, 0], ["Cl", "4j", 0, 0.2255, 0.5], ["Cl", "8o", 0.2212, 0, 0.2885]], "relaxed_in": "r²SCAN+U+rVV10 (U = 1 eV on V)", "starting_structure": "a calculated one, made by putting other elements into a structure from the Materials Project or the Crystallography Open Database and relaxing it with the learned potential PET-OMat"}, "ground_state": {"method": "r²SCAN+U+rVV10", "program": "dft", "energy_above_hull_meV_per_atom": 8, "magnetic_order": "antiferromagnetic", "kind_of_order_is_decided_in_this_method": false}, "notes_on_the_results": {"notes": ["Electrons: 10.5 mₑ along a, 31.2 along c and 1000 along b, with a harmonic mean of 23.4. Their density-of-states mass, with all bands and valleys, is 9.98 mₑ. At the edge's own wavevector, the next band of its spin lies 1.38 eV higher. Among the states within 0.1 eV of the edge, that vertical distance falls to about 1.20 eV.", "Holes: 0.87 mₑ along c, 40.6 along b and 180 along a, with a harmonic mean of 2.53. Their density-of-states mass, with all bands and valleys, is 5.70 mₑ. At the edge's own wavevector, the next band of its spin lies 0.04 eV lower. Among the states within 0.1 eV of the edge, that vertical distance falls to about 0.02 eV.", "The gap of these bands, 1.03 eV, is well under HSE06's, 2.30, but HSE06 can overstate the gaps of such compounds, so either may be the nearer.", "The magnetic cell is twice as large as the crystal's primitive cell. That folds the bands, so the next band can be the same one, brought from another wavevector.", "The remaining notes are on the crystal's structure and ground state.", "The magnetic order is undecided, since the lowest states are too close to rank with confidence."], "on_the_method": {"known_error": "We have no test on magnets or on bands as narrow as its electrons', whose masses depend strongly on the functional and the U, and whose real carriers often hop as small polarons."}}, "run_times": {"this_property": ["r²SCAN+U+rVV10 single point with band energies, 5 runs (28 atoms, 64 k-points, spin-polarised): from 16 s (bands at 24 k-points) to 3.9 min (bands at 320 k-points) on 16 vCPUs, summing to 6.3 min.", "BoltzTraP2, band interpolation and Boltzmann transport (28 atoms, 10 bands, 151 irreducible k-points): 4 s on 4 vCPUs (AMD EPYC).", "Together these used 1.7 vCPU-hours."]}}